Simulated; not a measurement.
{"formula": "MgIn2F4", "space_group": "I4/mmm", "property": "relaxed structure and formation energy", "method": {"name": "r²SCAN", "program": "dft", "known_error": "On layered and molecular crystals in our tests, it missed measured formation enthalpies by 0.09 eV per atom on average, and without dispersion forces made volumes 4% too large. Its competing phases and elements may have used any of our builds. Put on one zero, their energies agreed within 0.13 meV per atom in nine of ten, but about one magnetic run in fifty ended in another state."}, "notes": ["A learned potential took the relaxation's first steps, and DFT finished it. No distortion of lower symmetry was looked for, except any that an order of spins or orbitals brings, so the crystal may be unstable against one.", "The hull is built from a list of measured and predicted phases of these elements, in the same method. Most of those were relaxed by a learned potential and then loosely by DFT, which in a few left the potential's cell as it was.", "A label such as F1 counts that element's sites, in the structure's order.", "The formation energy is relative to hcp Mg, tetragonal In and F₂ molecules.", "Our list of phases has no other structure of this formula, so none was compared.", "The gap of a halide in r²SCAN is typically 25 to 35% too narrow, by our tests."], "structure": {"cell": {"a": 3.931, "c": 14.96}, "sites": [["Mg", "2a", 0, 0, 0], ["In", "4e", 0, 0, 0.3519], ["F", "4c", 0, 0.5, 0], ["F", "4e", 0, 0, 0.1316]], "relaxed_in": "r²SCAN", "before_relaxation": {"source": "a calculated one from the Alexandria database", "space_group": "I4/mmm", "cell": {"a": 4.014, "c": 14.802}, "sites": [["Mg", "2a", 0, 0, 0], ["In", "4e", 0, 0, 0.3503], ["F", "4c", 0, 0.5, 0], ["F", "4e", 0, 0, 0.136]]}}, "values": {"formation_energy_eV_per_atom": -2.6, "energy_above_hull_meV_per_atom": 115, "cohesive_energy_eV_per_atom": 4.03, "band_gap_eV": 2.86, "gap_is_direct": false, "least_direct_gap_eV": 2.89, "density_g_per_cm3": 4.74, "volume_Å3_per_atom": 16.51, "magnetic_order": "none", "dimensions_of_bonding": 2, "is_polar": false, "nearest_neighbours_Å": {"Mg–F": 1.97, "In–F": 2.79}, "neighbours": {"Mg": "6 F at 1.97 Å [MgF₆ octahedron]", "In": "9 F (4 at 2.79, 4 at 2.96 and 1 at 3.29 Å)", "F1": "2 Mg at 1.97 Å (180° apart) and 4 In at 2.96 Å", "F2": "1 Mg at 1.97 Å and 5 In (4 at 2.79 and 1 at 3.29 Å)"}, "shortest_distances_of_other_pairs_Å": {"Mg–In": 3.55, "Mg–Mg": 3.93, "In–In": 3.93}, "lowest_mixture_of_other_formulas": [{"formula": "InF2", "space_group": "C2/c", "share_of_atoms": 0.429, "formation_energy_eV_per_atom": -2.498, "structure_is_from": "Alexandria"}, {"formula": "MgF2", "space_group": "P4_2/mnm", "share_of_atoms": 0.429, "formation_energy_eV_per_atom": -3.835, "structure_is_from": "the Materials Project"}, {"formula": "In", "share_of_atoms": 0.143}], "energy_above_that_mixture_meV_per_atom": 115}, "notes_on_the_results": {"notes": ["Through its 6 F, Mg shares faces with 8 In, and corners with 4 Mg (Mg–F–Mg 180°) and 2 In. Through its 9 F, In shares faces with 4 Mg and 5 In, edges with 4 In, and corners with 1 Mg and 8 In.", "The strongest bonds, judged by their lengths, form layers, and the shortest contact between those is In–F at 3.29 Å.", "No moments survive from a start with parallel spins.", "The band gap is indirect, from a point near k = (0.4, 0, 0) to a point near k = (0.44, 0, 1). At their nearest, the two edges' k-points lie 0.25 Å⁻¹ apart. The least direct gap lies at a point near k = (0.44, 0, 1). Here k is in the reciprocal axes of the conventional cell."]}, "run_times": {"relaxation_and_ground_state": ["The learned potential PET-MAD, first guess at the structure, which DFT may not use (7 atoms): 12 s on 4 vCPUs (AMD EPYC).", "r²SCAN single point (7 atoms, 72 k-points, spin-polarised): 5 s on 4 vCPUs (AMD EPYC).", "r²SCAN relaxation, 2 runs (7 atoms): 7 s (72 k-points, 8 steps) and 16 s (400 k-points, 5 steps) on 4 vCPUs.", "r²SCAN single point with band energies, 3 runs (7 atoms, 72 k-points): from 4 s (bands at 30 k-points) to 7 s (bands at 62 k-points) on 4 vCPUs (Intel Xeon), summing to 17 s.", "Together these used 3.8 vCPU-minutes."]}}